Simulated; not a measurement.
{"formula": "Ce4O3Cl4", "space_group": "Pmm2", "property": "magnetic ground state among collinear orders", "method": {"name": "r²SCAN+U (U = 1 eV on Ce)", "program": "dft", "known_error": "On oxides and halides of Ce and uranium we have tested it on only two measured magnets, which are too few to give its error."}, "notes": ["The moments are spins alone, and a site's is that within a sphere whose radius is about 0.4 of its atom's shortest bond.", "A label such as Ce1 counts that element's sites, in the structure's order.", "In our tests on UO₂, CeO₂ and CeF₃, the gap in r²SCAN+U was about 1 to 3 eV too narrow (against the measured gaps in Chen and Kaltsoyannis, J. Phys. Chem. C 126, 11426, 2022; Lukens et al., Chemical Science, 2023; and Itoh et al., Journal of Luminescence, 2009)."], "caution": "Some of these results are doubtful; see the notes after them.", "values": {"magnetic_order": "ferrimagnetic", "kind_of_order_is_decided_in_this_method": false, "net_moment_μB_per_formula_unit": 2.0, "magnetisation_T": 0.1, "site_moments_μB": {"Ce1": 0.94, "Ce2": -0.98, "Ce3": 0.96}, "list_of_orders": [{"order": "spins opposed in half of the Ce1–Ce3 pairs at 3.75 Å, half of the Ce2–Ce3 pairs at 3.83 Å, half at 5.25 Å, all of the Ce3–Ce3 pairs at 5.68 Å, none of the Ce1–Ce2 pairs at 5.71 Å, all of the Ce3–Ce3 pairs at 5.73 Å and none of the Ce1–Ce1 pairs at 6.94 Å", "energy_meV_per_magnetic_atom": -2.0}, {"order": "spins opposed in half of the Ce1–Ce3 pairs at 3.75 Å, half of the Ce2–Ce3 pairs at 3.83 Å, half at 5.25 Å, none of the Ce3–Ce3 pairs at 5.68 Å, all of the Ce1–Ce2 pairs at 5.71 Å, none of the Ce3–Ce3 pairs at 5.73 Å and none of the Ce1–Ce1 pairs at 6.94 Å", "energy_meV_per_magnetic_atom": -1.8}, {"order": "spins opposed in none of the Ce1–Ce3 pairs at 3.75 Å, all of the Ce2–Ce3 pairs at 3.83 Å, none at 5.25 Å, none of the Ce3–Ce3 pairs at 5.68 Å, all of the Ce1–Ce2 pairs at 5.71 Å, none of the Ce3–Ce3 pairs at 5.73 Å and all of the Ce1–Ce1 pairs at 6.94 Å", "energy_meV_per_magnetic_atom": -1.7}, {"order": "the ground state's order (spins opposed in none of the Ce1–Ce3 pairs at 3.75 Å, all of the Ce2–Ce3 pairs at 3.83 Å, all at 5.25 Å, none of the Ce3–Ce3 pairs at 5.68 Å, all of the Ce1–Ce2 pairs at 5.71 Å, none of the Ce3–Ce3 pairs at 5.73 Å and none of the Ce1–Ce1 pairs at 6.94 Å)", "energy_meV_per_magnetic_atom": -1.7}, {"order": "spins opposed in all of the Ce1–Ce3 pairs at 3.75 Å, all of the Ce2–Ce3 pairs at 3.83 Å, none at 5.25 Å, none of the Ce3–Ce3 pairs at 5.68 Å, none of the Ce1–Ce2 pairs at 5.71 Å, none of the Ce3–Ce3 pairs at 5.73 Å and all of the Ce1–Ce1 pairs at 6.94 Å", "energy_meV_per_magnetic_atom": -1.5}, {"order": "parallel spins", "energy_meV_per_magnetic_atom": 0}]}, "structure": {"cell": {"a": 4.034, "b": 8.075, "c": 6.943}, "sites": [["Ce", "1a", 0, 0, 0], ["Ce", "1b", 0, 0.5, 0.0142], ["Ce", "2h", 0.5, 0.2479, 0.6481], ["O", "1c", 0.5, 0, 0.8255], ["O", "2g", 0, 0.2571, 0.8274], ["Cl", "1a", 0, 0, 0.4576], ["Cl", "1b", 0, 0.5, 0.4702], ["Cl", "2h", 0.5, 0.251, 0.1919]], "relaxed_in": "r²SCAN+U (U = 1 eV on Ce)", "starting_structure": "a calculated one from the Open Quantum Materials Database"}, "ground_state": {"method": "r²SCAN+U", "program": "dft", "energy_above_hull_meV_per_atom": 0}, "notes_on_the_results": {"notes": ["By their coarse meshes of k-points, the list's energies can be several meV off.", "The lowest calculated mixture of competing phases rests on the fitted energy of Ce, with which that metal's compounds are usually off by 0.1 eV for each of its atoms, and seldom by over 0.3. Alloys and other metal-rich compounds of Ce are left out in r²SCAN+U, and one of them might lower the mixture.", "The magnetic order is undecided, since the lowest states are too close to rank with confidence. One of them has opposed spins and no net moment, and the values are for another. Spins are parallel out to 3.75 Å, and opposed in all of the Ce2–Ce3 pairs at 3.83 Å and in none of the Ce3–Ce3 pairs at 4.00 Å.", "No state is clearly lower than this one, of those found from 23 collinear starts. The list's distances and energies, per Ce, are from rougher runs with fewer k-points, on the structure relaxed from parallel spins. With the full k-points, and relaxed only where that promised a gain, this state lies 1.6 meV per Ce below parallel spins. Relaxing this order promised next to no gain, so its structure is the one to which the parallel start relaxed. The order that is lowest in the list ends 0.2 meV per Ce above this one. The gap depends on the order: in r²SCAN+U and on the same k-points, another state, with opposed spins and no net moment, has a gap that is 0.14 eV wider. In the rougher runs, an opposed order at −1.5 meV per Ce has a gap in r²SCAN+U that is 0.23 eV wider than parallel spins'. The list leaves out further states, from −1.7 up.", "The electrons with a U may settle in several states, and this is the lowest that a search found in this cell. The moment on Ce is the spin alone, without the orbital moment, which opposes the spin and is usually larger. A run that starts from free atoms' orbitals, with high parallel spins, ends instead in another insulating state. That lies 22 meV per atom above the lowest state that a search of the orbitals finds, with both on a starting guess that a learned potential had relaxed and DFT hadn't."]}}